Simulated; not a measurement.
{"formula": "SnGeO4", "space_group": "I4_1md", "property": "point defect", "of": {"defect": "Sn on Ge's site"}, "method": {"name": "r²SCAN supercell at one k-point, searched from several starting structures in PBEsol, corrected for its size, and set against HSE06's band edges", "program": "VASP 6.6.1, with our DFT code for the band edges and the permittivity, and pydefect 0.10.1 for the correction"}, "notes": ["Charges from +2 to −2 were calculated, in a supercell of 96 atoms whose images lie 11.0 Å apart. There, at one mean-value k-point, away from Γ, VASP relaxed 15 defect structures with PBEsol, and then, with r²SCAN, the best at each charge that the defect held. A relaxation stops, often at its first step in the second functional, once it is predicted to gain under 4 meV more in the first or 8 meV in the second, and that gain is counted. One that runs out of steps may have up to 50 meV left. The size correction (after Kumagai and Oba) uses a static permittivity of 10.1 to 17.8 by axis.", "O₂ is taken as no richer than at 1000 K and 1 bar, and all else is at 0 K.", "An electron that might trap itself beside it wasn't sought. Only the nearest neighbours are listed, so longer bonds may be left out. HSE06 often makes so wide a gap too narrow, by a few tenths of an eV or, in the widest, by over 2 eV, so levels may lie further from one edge or both than is given, and one just inside the true gap may be missed. The edges' error also passes into the formation energies of charged states, and of those with a shallow or localised carrier.", "The remaining notes are on the crystal's structure and ground state.", "The gap of an oxide of Zn, Cd, In or tetravalent Sn in r²SCAN is often half the real one."], "caution": "Some of these results are doubtful; see the notes after them.", "values": {"host_band_gap_eV": 3.06, "stable_charges": [0], "transition_levels": [], "formation_energy_with_fermi_level_at_valence_band_top_eV": {"0": 0.05}, "formation_energy_with_fermi_level_in_mid_gap_eV": 0.05, "growth_for_these_energies": {"favours_the_defect": "most", "chemical_potentials_from_elements_at_0_K_eV": {"Sn": -0.15, "Ge": 0.0}, "in_equilibrium_with": ["the phases into which the crystal would decompose, in its place", "solid GeO₂ from the Materials Project", "solid SnO₂ from the Materials Project"]}}, "structure": {"cell": {"a": 6.506, "c": 6.074}, "sites": [["Sn", "4a", 0, 0, 0], ["Ge", "4a", 0, 0, 0.497], ["O", "8b", 0, 0.1902, 0.2671], ["O", "8b", 0, 0.1944, 0.7327]], "relaxed_in": "r²SCAN", "starting_structure": "a calculated one from the Alexandria database"}, "ground_state": {"method": "r²SCAN", "program": "our DFT code", "energy_above_hull_meV_per_atom": 50, "magnetic_order": "none"}, "notes_on_the_results": {"notes": ["Aligned by the mean electrostatic potential, HSE06's valence-band top lies 0.91 eV below r²SCAN's, and its conduction-band bottom 0.25 eV above r²SCAN's, whose gap is 1.90 eV with the supercell's settings. These values leave out spin–orbit coupling, which hardly changes the ground state's gap. Unless it is said below, a deep level stays put while those edges move, so its depth changes by that edge's shift.", "The defect is neutral at every Fermi level, with no level in the gap.", "At a charge of 0, it has 6 O at 2.00 to 2.08 Å, where Ge had 6 O at 1.87 to 1.99 Å.", "These energies put the crystal 50 meV per atom above its competing phases of other formulas, so it is taken as level with them, which narrows the chemical potentials' range or fixes them."], "on_the_method": {"known_error": "This sort of defect wasn't checked systematically, but donors' levels deeper than 0.1 eV were 0.4 eV from measured ones on average, and anion vacancies' 0.6 eV; formation energies were 0.5 eV off for Schottky and Frenkel pairs, nearly all in halides, and a like calculation of neutral oxygen vacancies was 0.8 eV off."}}, "run_times": {"this_property": ["Our DFT code, r²SCAN single point (12 atoms, 4×4×4 k-mesh): 8 s on 4 vCPUs (AMD EPYC).", "Our DFT code, HSE06 single point (12 atoms, 4×4×4 k-mesh): 16 s on 16 vCPUs (AMD EPYC).", "Our DFT code, r²SCAN single point with band energies (12 atoms, 192 k-points, bands at 4 k-points): 11 s on 4 vCPUs (AMD EPYC).", "Our DFT code, r²SCAN DFPT Γ-point phonons, permittivity and Born charges with their ground state (12 atoms, 5×5×5 k-mesh, further k-points of its own for the field's response): 35 s on 16 vCPUs (AMD EPYC).", "pydefect, finite-size charge corrections, 16 runs: 2 to 4 s each on 4 vCPUs (Intel Xeon), summing to 37 s.", "Its runs, timed or not, include those on the perfect crystal, and any on an element, but not those behind its hull of competing phases."]}}